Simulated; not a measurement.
{"formula": "CuGaZrS3", "space_group": "Cmcm", "property": "spin–orbit splittings at the band edges", "method": {"name": "r²SCAN with spin–orbit coupling", "program": "dft", "known_error": "In our tests on 11 semiconductors with no atom heavier than tellurium, r²SCAN's split-off energies were typically 5% under the measured ones (in Carrier and Wei, arXiv:cond-mat/0403409), while its gaps are usually too narrow, and its spin splittings have had only one test against measurement (Sakano et al., arXiv:1205.3005)."}, "notes": ["The bands, and so the gap, were made self-consistent with spin–orbit coupling, with no atom moved.", "The crystal has an inversion, which with time reversal keeps every level twofold, so no band's spins are split.", "Coordinates of k are in the reciprocal axes of the conventional cell.", "The remaining notes are on the crystal's structure and ground state.", "r²SCAN puts Cu's and Ag's filled d levels too high, so such a compound's gap is typically 0.6 to 1.1 eV too narrow, and can close."], "values": {"r²SCAN_gap_without_the_coupling_eV": 0.81, "r²SCAN_gap_with_the_coupling_eV": 0.81, "valence_top_at": "Γ", "conduction_bottom_at": "near k = (0, 1, 0.42)", "valence_spin_splitting_meV": 0, "valence_spin_splitting_coefficient_α_eV_Å": 0, "conduction_spin_splitting_meV": 0, "conduction_spin_splitting_coefficient_α_eV_Å": 0}, "structure": {"cell": {"a": 3.7, "b": 13.214, "c": 9.759}, "sites": [["Cu", "4c", 0, 0.4624, 0.25], ["Ga", "4c", 0, 0.7372, 0.25], ["Zr", "4a", 0, 0, 0], ["S", "4c", 0, 0.0709, 0.25], ["S", "8f", 0, 0.3694, 0.0548]], "relaxed_in": "r²SCAN", "starting_structure": "a calculated one from the Alexandria database"}, "ground_state": {"method": "r²SCAN", "program": "dft", "energy_above_hull_meV_per_atom": 135, "magnetic_order": "none"}, "notes_on_the_results": {"notes": ["Without the coupling, neither edge is a threefold level that lies clear of the other bands, so no split-off energy is given."]}, "run_times": {"this_property": ["r²SCAN+SOC single point with band energies (12 atoms, 80 k-points, with a search for the band edges over many further k-points): 15 s on 16 vCPUs (AMD EPYC)."]}}